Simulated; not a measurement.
{"material": "amorphous Si₈₁H₇N₇C₅ at 2.258 g/cm³", "nominal_atomic_percent": {"C": 5.0, "H": 7.0, "N": 7.0, "Si": 81.0}, "how_its_cells_were_made": "Learned potentials (NEPs) cooled 6 melts of about 105 atoms (starting temperature 2300 to 2800 K) at 5.2 to 24 K/ps, at the stated density. Of several coolings of each, the amorphous one of lowest energy was annealed by the learned potential PET-MAD. The amorphous ones were 3 from NEP89 and 3 from the NEP fitted to PBEsol. VASP, in r²SCAN+rVV10 without spin, then relaxed each glass's atoms at 0 K. Springs hindered gas molecules from forming while it was hot. The density is an input. So fast a quench leaves far more dangling bonds than a real film has, and the composition may really crystallise or unmix.", "cell": "Number 1 of 6. One cell's values scatter about the glass's.", "atoms_in_the_cell": {"C": 5, "H": 7, "N": 7, "Si": 83}, "structure": {"method": "A learned potential's quench, last relaxed in r²SCAN+rVV10 by our DFT code.", "cubic_cell_side_angstrom": 12.244, "positions_angstrom": {"C": [[10.95, 11.01, 11.66], [0.41, 0.22, 1.61], [10.01, 8.09, 0.12], [8.44, 9.13, 4.86], [9.47, 9.91, 4.48]], "H": [[11.67, 8.18, 5.02], [8.4, 8.14, 4.38], [10.16, 9.49, 3.75], [0.42, 4.24, 5.36], [8.7, 0.0, 5.65], [9.44, 8.71, 0.83], [1.41, 5.44, 1.9]], "N": [[0.39, 10.85, 4.22], [7.95, 5.98, 0.42], [1.49, 11.98, 6.44], [8.9, 6.36, 9.95], [11.01, 11.41, 6.49], [1.01, 1.41, 4.16], [10.68, 0.43, 4.01]], "Si": [[2.0, 6.61, 5.75], [6.37, 3.4, 9.99], [10.45, 5.31, 2.53], [8.1, 0.34, 10.55], [8.55, 1.1, 8.37], [8.21, 3.47, 8.35], [0.36, 10.92, 0.45], [2.42, 4.72, 4.22], [1.46, 11.29, 10.62], [0.31, 10.79, 5.97], [7.44, 2.95, 1.37], [4.77, 2.28, 3.85], [3.66, 4.03, 0.17], [4.8, 11.05, 11.37], [6.78, 1.81, 4.96], [7.73, 3.81, 5.91], [0.91, 8.89, 1.7], [1.25, 2.63, 8.84], [9.92, 11.59, 5.14], [5.27, 3.89, 2.01], [3.21, 11.75, 6.57], [10.84, 4.2, 11.32], [3.11, 8.59, 5.25], [7.92, 1.27, 2.92], [11.6, 12.12, 10.15], [6.68, 1.81, 11.73], [11.49, 3.24, 2.18], [3.23, 1.22, 8.39], [11.34, 1.38, 0.79], [10.68, 0.18, 7.91], [7.04, 8.53, 10.58], [6.52, 0.77, 7.11], [1.77, 9.89, 3.7], [3.68, 9.6, 7.59], [2.12, 5.73, 0.61], [11.4, 4.14, 6.17], [5.18, 5.17, 11.05], [10.66, 9.26, 10.99], [9.75, 4.93, 9.39], [11.41, 7.88, 8.08], [6.66, 10.75, 9.96], [9.73, 9.42, 8.73], [3.69, 8.96, 11.37], [6.64, 7.19, 7.01], [9.54, 12.08, 0.13], [11.48, 5.57, 7.97], [2.36, 2.17, 11.72], [2.2, 9.35, 9.64], [3.3, 0.39, 10.54], [8.23, 7.6, 8.84], [2.96, 5.8, 7.74], [4.58, 7.46, 8.11], [6.86, 9.24, 5.87], [3.79, 11.13, 4.08], [4.91, 7.53, 2.4], [1.23, 4.97, 9.12], [1.3, 1.41, 5.86], [9.7, 4.1, 4.62], [5.18, 2.41, 8.28], [1.33, 2.83, 3.12], [2.94, 7.89, 1.04], [5.14, 9.2, 4.18], [0.36, 8.37, 6.19], [12.24, 2.2, 10.9], [7.86, 11.43, 1.8], [0.05, 0.12, 3.47], [5.05, 7.4, 10.36], [4.63, 5.53, 3.63], [8.62, 7.13, 11.52], [10.01, 1.98, 3.53], [2.08, 1.25, 1.56], [6.0, 10.71, 7.62], [0.29, 8.05, 10.11], [5.83, 12.24, 0.84], [4.16, 0.51, 2.45], [3.19, 2.92, 5.52], [9.02, 4.64, 0.84], [6.0, 5.34, 5.65], [11.88, 2.14, 7.26], [11.43, 7.18, 1.04], [4.46, 4.17, 6.98], [6.25, 5.98, 0.8], [0.37, 5.93, 11.31]]}}, "density": {"method": "It's an input.", "g_per_cm3": 2.26}, "pressure": {"method": "The static pressure at that density, in r²SCAN+rVV10 by our DFT code.", "known_error": "It was within 1.5 GPa of VASP's in 19 films. It depends on the quench, and isn't a prediction of a deposited film's stress.", "gpa": -1.1}, "thermal_conductivity": {"method": "Calculated by the harmonic theory of Allen and Feldman, in r²SCAN+rVV10 without spin, by our plane-wave PAW DFT code. That relaxed the cell's atoms again at its volume, to 0.003 eV/Å, and found its force constants by perturbation theory, at 500 eV and the k-point (¼, ¼, ¼). They were interpolated to 4×4×4 wavevectors. The long-ranged forces of the Born charges are left out in this cell, where the filled and empty levels at that k-point, which may be a defect's, lie within 0.5 eV, and the levels there are smeared by 0.05 eV. A mode's diffusivity sums its couplings to the others by the heat flux, and we gave that sum's delta function a Gaussian's standard deviation of 1.2 meV, which is four spacings of the lower half of the modes. The modes have Bose–Einstein statistics, and the structure is frozen at every temperature. Anharmonicity, the long free paths of sound waves, any electrons' heat and a film's interfaces are left out.", "known_error": "It failed its check, and can read far too low. For 17 films of silicon nitride, silicon and carbon at room temperature, it gave a median 0.7 of the measured value, and 0.4 to 1.0 for eight in ten. It told them apart no better than one constant does. Hydrogenated silicon came out at a third of the measured value, and a bulk diamond-like carbon at under a tenth. Three carbon films read 0.8 to 1.5 at room temperature, and 0.4 to 0.9 at 100 K.", "cautions": ["Some of these results are doubtful; see the notes after them."], "at_300_k_w_per_m_k": 0.655, "along_x_y_and_z_at_300_k_w_per_m_k": [0.628, 0.698, 0.638], "by_temperature_w_per_m_k": {"100 K": 0.396, "150 K": 0.52, "200 K": 0.589, "250 K": 0.63, "300 K": 0.655, "400 K": 0.683, "500 K": 0.697, "600 K": 0.704}, "notes_on_the_results": {"cautions": ["In this cell, halving or doubling the Gaussian changes the value at 100 K by 16%."]}}, "run_times": ["r²SCAN+rVV10 relaxation, perturbation theory and Allen–Feldman sums in our DFT code (102 atoms): 621 s on 16 vCPUs (AMD EPYC)."]}